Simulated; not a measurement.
{"formula": "Sc5Au4Ga", "space_group": "P4/mmm", "property": "Bader charges", "method": {"name": "r²SCAN, with Bader's analysis of the density", "program": "our DFT code", "known_error": "In our tests on over 100 crystals, our DFT code's and VASP's mean charges of an element differed by 0.01 e in the median, and by about 0.3 e at most, in perchlorates, where our DFT code's match a calculation with all the electrons."}, "notes": ["Sites are numbered by element in the order of the structure's list, and are given only where an element's atoms differ by 0.05 e or more.", "A Bader charge is not an oxidation state: in a salt it's usually smaller, and in an alloy it also counts how the atoms share the space.", "Our own script averages the atoms' charges, and gives any maximum of the density on a bond between two like atoms of a non-metal or metalloid to those atoms.", "Electrons between the atoms, as in an electride, count as an atom's unless the density has a maximum there.", "The values leave out spin–orbit coupling."], "structure": {"cell": {"a": 3.371, "c": 16.947}, "sites": [["Sc", "1a", 0, 0, 0], ["Sc", "2g", 0, 0, 0.2011], ["Sc", "2g", 0, 0, 0.4015], ["Au", "2h", 0.5, 0.5, 0.0991], ["Au", "2h", 0.5, 0.5, 0.3044], ["Ga", "1d", 0.5, 0.5, 0.5]], "relaxed_in": "r²SCAN", "starting_structure": "a calculated one from the Alexandria database"}, "values": {"mean_charges_e": {"Sc": 1.61, "Au": -1.67, "Ga": -1.35}, "charges_of_unlike_sites_e": {"Sc1": 1.66, "Sc2": 1.66, "Sc3": 1.54}, "mean_basin_volumes_Å3": {"Sc": 11.2, "Au": 27.8, "Ga": 25.1}}, "ground_state": {"method": "r²SCAN", "program": "our DFT code", "energy_above_hull_meV_per_atom": 9, "magnetic_order": "none"}, "run_times": {"this_property": ["Our DFT code, r²SCAN single point with Bader charges (10 atoms, 484 k-points): 33 s on 4 vCPUs (AMD EPYC)."]}}